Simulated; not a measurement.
{"formula": "La3CuGa2", "space_group": "Pnma", "property": "magnetic ground state among collinear orders", "method": {"name": "r²SCAN", "program": "dft", "known_error": "On metals with no moment on V to Ni or in an f shell in our tests, it told rightly whether a magnet has a net moment or is an antiferromagnet in 4 of 7, gave moments to 7 of 18 that have no magnetic order, and made weak magnets' moments several times too large. Its competing phases and elements may have used any of our builds. Put on one zero, their energies agreed within 0.13 meV per atom in nine of ten, but about one magnetic run in fifty ended in another state."}, "notes": ["The moments are spins alone, and a site's is that within a sphere whose radius is about 0.4 of its atom's shortest bond.", "A label such as La2 counts that element's sites, in the structure's order.", "The polarisation is averaged over about 0.1 eV."], "caution": "Some of these results are doubtful; see the notes after them.", "structure": {"cell": {"a": 12.201, "b": 4.49, "c": 11.874}, "sites": [["La", "4c", 0.0525, 0.25, 0.1277], ["La", "4c", 0.2212, 0.25, 0.8051], ["La", "4c", 0.3743, 0.25, 0.0577], ["Cu", "4c", 0.1226, 0.25, 0.3749], ["Ga", "4c", 0.3068, 0.25, 0.496], ["Ga", "4c", 0.4805, 0.25, 0.8157]], "relaxed_in": "r²SCAN", "starting_structure": "a calculated one from the Alexandria database"}, "values": {"magnetic_order": "ferromagnetic", "kind_of_order_is_decided_in_this_method": false, "net_moment_μB_per_formula_unit": 0.18, "magnetisation_T": 0.013, "site_moments_μB": {"La2": 0.04}, "spin_polarisation_at_fermi_level_percent": 37}, "ground_state": {"method": "r²SCAN", "program": "dft", "energy_above_hull_meV_per_atom": 27}, "notes_on_the_results": {"notes": ["The magnetic order is undecided, since a rougher run with opposed spins, which are slight within the atomic spheres, ended near or below parallel spins and wasn't followed up. The values are for the lowest of the other states. DFT often gives a metal weak moments that the real one lacks, so this one's may not be real.", "No state is clearly lower than this one, of those found from seven collinear starts. One rougher run, whose opposed spins are slight within the atomic spheres, ended 0.2 meV per magnetic atom below parallel spins, and isn't counted among the other states. The atoms that count as magnetic here are 1/3 of the La."]}}